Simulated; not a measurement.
{"material": "amorphous Mg₂Ta₂O₇ on 4H-SiC", "family": "amorphous insulators on GaN and silicon carbide", "design": {"channel": "4H-SiC", "host": "Ta", "guest": "Mg", "share": 0.5, "nitrogen": 0}, "what": "one cell of amorphous Mg₂Ta₂O₇", "formula": "Mg20Ta20O70", "method": "Quenched from the melt with the learned potential PET-MAD, which also gave the vibrations, and relaxed with its cell in r²SCAN (our DFT code). The gap with vibrations is from one snapshot, so its difference from the gap at rest is noisy. A gap is at Γ. It passes over one filled level for every 20 anions, and up to as many empty ones that are spread over fewer than ten atoms. The optical permittivity is from r²SCAN in VASP.", "check_against_measurements": {"summary": "Barriers for holes were compared with 18 photoemission values from three groups, mostly of simple oxides on GaN. A change of insulator within one group's values was 0.63 eV off, against 1.03 eV for predicting no change, but among the metal oxides alone it was hardly better than predicting no change. Barriers for electrons failed the same check (1.6 eV off, no better than no change), and oxynitrides, the interface's own dipole and the other properties are unchecked.", "properties": {"barrier for holes": {"bar": "missed, with an error in a change of 0.63 eV, where 0.5 was allowed and predicting no change gives 1.03", "least_change_taken_as_resolved": "0.65 eV"}}, "failed": {"barrier for electrons": "an error in a change of 1.63 eV, against a bar of 0.50 and 1.60 for predicting no change"}}, "known_limit": "Against 12 measured cases on GaN and SiC, ten of this method's conduction edges were within about 0.8 eV, as often high as low. MgO's was about 3 eV too low, and that of an oxide of Al and Ti 1.5 eV too high. So a change in the barrier for electrons between insulators was no better than predicting none.", "caveats": ["By our own rule, a cell is partly crystallised if its cations' strongest Bragg peak is over half a perfect crystal's. Glassy ones have 0.15 to 0.4 of it, and some lie between.", "The hybrid's gaps of these glasses can miss those of real films by about 2 eV either way. Silica's is 9.9 eV against a measured 8.9 (Afanas'ev and Stesmans, 2000), and MgO's barriers on GaN are 2.3 eV for holes and 0.1 for electrons, against a measured 1.2 and 2.8 (Supardan and colleagues, 2019)."], "quench_ps": 13.8, "partly_crystallised": false, "density_g_cm3": 5.901, "optical_permittivity_zz": 3.499, "gap_ev": {"r2scan": 4.399, "hse06": 5.501, "dielectric_dependent_pbe0": 6.614, "dielectric_dependent_pbe0_with_vibrations": 6.253}, "cations": {"Mg": {"anions_around": 5.05, "median_bond_angstrom": 2.052}, "Ta": {"anions_around": 5.5, "median_bond_angstrom": 1.961}}, "largest_force_left_ev_angstrom": 0.03, "structure_from_learned_potential": {"lattice_angstrom": [[11.401, 0.0, 0.0], [0.0, 11.401, 0.0], [0.0, 0.0, 11.401]], "sites_fractional": [["O", 0.3734, 0.2443, 0.5246], ["Mg", 0.686, 0.687, 0.6583], ["O", 0.1672, 0.4452, 0.9265], ["O", 0.4177, 0.7278, 0.0712], ["Mg", 0.0786, 0.3098, 0.3151], ["O", 0.6741, 0.0947, 0.9479], ["Mg", 0.8968, 0.382, 0.1495], ["O", 0.5145, 0.5465, 0.9196], ["O", 0.9205, 0.7707, 0.1493], ["Ta", 0.3442, 0.3443, 0.3939], ["O", 0.5704, 0.5516, 0.1886], ["Ta", 0.0338, 0.0041, 0.3937], ["O", 0.1416, 0.0548, 0.1014], ["Ta", 0.9184, 0.2617, 0.8662], ["O", 0.989, 0.2811, 0.589], ["O", 0.2441, 0.6063, 0.244], ["O", 0.0719, 0.218, 0.8763], ["Ta", 0.4071, 0.6217, 0.1995], ["Mg", 0.4253, 0.3824, 0.0093], ["O", 0.062, 0.568, 0.6515], ["O", 0.3518, 0.5139, 0.4846], ["Mg", 0.1923, 0.5936, 0.4098], ["Mg", 0.2809, 0.8865, 0.562], ["O", 0.4333, 0.5009, 0.7077], ["Ta", 0.6765, 0.2301, 0.0433], ["O", 0.3737, 0.0371, 0.0012], ["O", 0.0475, 0.8329, 0.6995], ["O", 0.5735, 0.3326, 0.663], ["Mg", 0.5081, 0.8555, 0.4379], ["Ta", 0.0236, 0.723, 0.578], ["O", 0.6958, 0.4702, 0.3597], ["O", 0.4748, 0.8651, 0.9035], ["Ta", 0.8579, 0.1915, 0.5815], ["O", 0.8432, 0.9899, 0.0983], ["O", 0.3989, 0.7603, 0.5373], ["Ta", 0.7241, 0.9865, 0.2107], ["O", 0.2885, 0.2212, 0.2901], ["Ta", 0.9176, 0.8174, 0.8129], ["O", 0.924, 0.4087, 0.8186], ["Ta", 0.1755, 0.5028, 0.0848], ["O", 0.5216, 0.703, 0.7333], ["Mg", 0.4557, 0.9028, 0.0892], ["Ta", 0.2841, 0.1147, 0.1217], ["O", 0.2829, 0.2652, 0.0344], ["O", 0.5931, 0.5867, 0.5235], ["O", 0.2174, 0.3526, 0.7109], ["O", 0.002, 0.8656, 0.9422], ["Ta", 0.2373, 0.2838, 0.8612], ["Ta", 0.4406, 0.6956, 0.8811], ["O", 0.8197, 0.1856, 0.7505], ["O", 0.4254, 0.9937, 0.4912], ["O", 0.4065, 0.4422, 0.2674], ["O", 0.7974, 0.9331, 0.8007], ["Mg", 0.1059, 0.4035, 0.5934], ["O", 0.3651, 0.0071, 0.2232], ["O", 0.4798, 0.7199, 0.3151], ["O", 0.0853, 0.3882, 0.1586], ["O", 0.9179, 0.0451, 0.5277], ["O", 0.4034, 0.3321, 0.8484], ["O", 0.8498, 0.9691, 0.3322], ["O", 0.6729, 0.8132, 0.541], ["O", 0.1709, 0.7438, 0.5118], ["O", 0.5304, 0.3193, 0.39], ["Mg", 0.6338, 0.6383, 0.3403], ["O", 0.7292, 0.3426, 0.173], ["O", 0.3411, 0.5142, 0.0678], ["Mg", 0.0104, 0.9287, 0.1065], ["Ta", 0.3928, 0.0024, 0.8253], ["Mg", 0.7372, 0.915, 0.9723], ["O", 0.0613, 0.8948, 0.277], ["O", 0.8666, 0.5295, 0.0768], ["O", 0.528, 0.297, 0.112], ["O", 0.9267, 0.833, 0.4822], ["O", 0.6593, 0.1315, 0.188], ["O", 0.8544, 0.2569, 0.0186], ["Mg", 0.1366, 0.5882, 0.8214], ["Ta", 0.8629, 0.5239, 0.401], ["Mg", 0.3878, 0.3383, 0.6686], ["Ta", 0.5791, 0.4384, 0.7967], ["O", 0.7018, 0.5311, 0.7517], ["O", 0.1798, 0.3963, 0.4266], ["O", 0.6445, 0.9411, 0.3645], ["O", 0.0095, 0.6165, 0.415], ["O", 0.2908, 0.6681, 0.8401], ["O", 0.1801, 0.0001, 0.4681], ["O", 0.2822, 0.1327, 0.8141], ["O", 0.6445, 0.335, 0.9129], ["O", 0.9757, 0.6472, 0.8561], ["Mg", 0.8824, 0.5452, 0.726], ["Mg", 0.3199, 0.0653, 0.3834], ["Mg", 0.6879, 0.0634, 0.7693], ["Ta", 0.5868, 0.3934, 0.2484], ["O", 0.0379, 0.147, 0.3254], ["O", 0.7985, 0.6692, 0.3424], ["O", 0.3094, 0.9123, 0.7285], ["O", 0.6278, 0.8929, 0.1155], ["O", 0.7016, 0.0564, 0.5827], ["O", 0.9282, 0.3978, 0.3206], ["Mg", 0.5151, 0.1158, 0.5674], ["Mg", 0.9421, 0.7661, 0.3153], ["O", 0.5157, 0.07, 0.739], ["O", 0.8582, 0.7113, 0.6738], ["Mg", 0.6532, 0.3983, 0.5175], ["Ta", 0.9193, 0.6685, 0.0242], ["Ta", 0.445, 0.6131, 0.5832], ["Ta", 0.767, 0.9328, 0.4859], ["O", 0.7962, 0.7503, 0.9355], ["O", 0.0936, 0.6358, 0.0496], ["O", 0.7592, 0.2662, 0.486], ["O", 0.8333, 0.4936, 0.5559]]}, "structure_after_r2scan": {"lattice_angstrom": [[11.317, -0.122, -0.029], [-0.122, 11.246, -0.292], [-0.029, -0.292, 11.562]], "sites_fractional": [["O", 0.3447, 0.25, 0.5056], ["Mg", 0.691, 0.6762, 0.6504], ["O", 0.1678, 0.4434, 0.9232], ["O", 0.4227, 0.7298, 0.0697], ["Mg", 0.0783, 0.3078, 0.2996], ["O", 0.6697, 0.0847, 0.9553], ["Mg", 0.894, 0.3862, 0.1429], ["O", 0.521, 0.5434, 0.9097], ["O", 0.9241, 0.7695, 0.1506], ["Ta", 0.3327, 0.3604, 0.3897], ["O", 0.5729, 0.5551, 0.1919], ["Ta", 0.0411, 0.0063, 0.3997], ["O", 0.1413, 0.0593, 0.1107], ["Ta", 0.9169, 0.2653, 0.8655], ["O", 0.9765, 0.2897, 0.599], ["O", 0.2451, 0.6103, 0.24], ["O", 0.0682, 0.2106, 0.8703], ["Ta", 0.4109, 0.6267, 0.1971], ["Mg", 0.4289, 0.3765, 0.0032], ["O", 0.0657, 0.5692, 0.6502], ["O", 0.341, 0.5245, 0.4831], ["Mg", 0.1899, 0.6004, 0.405], ["Mg", 0.2879, 0.897, 0.5646], ["O", 0.4379, 0.487, 0.6917], ["Ta", 0.6712, 0.2298, 0.044], ["O", 0.3709, 0.0364, 0.0025], ["O", 0.0501, 0.8383, 0.7036], ["O", 0.5591, 0.2999, 0.6548], ["Mg", 0.5094, 0.864, 0.4396], ["Ta", 0.0262, 0.7229, 0.5805], ["O", 0.6921, 0.4655, 0.3626], ["O", 0.4834, 0.865, 0.9072], ["Ta", 0.8484, 0.1911, 0.5865], ["O", 0.848, 0.9901, 0.1075], ["O", 0.4064, 0.7673, 0.5403], ["Ta", 0.7282, 0.9914, 0.2171], ["O", 0.2728, 0.239, 0.2767], ["Ta", 0.9263, 0.8201, 0.8198], ["O", 0.9257, 0.4139, 0.824], ["Ta", 0.1777, 0.5043, 0.0824], ["O", 0.5268, 0.699, 0.7342], ["Mg", 0.4566, 0.9114, 0.0916], ["Ta", 0.2852, 0.1243, 0.1253], ["O", 0.281, 0.2652, 0.0253], ["O", 0.5855, 0.5814, 0.5213], ["O", 0.2087, 0.3448, 0.7083], ["O", 0.0107, 0.8658, 0.9514], ["Ta", 0.2315, 0.2801, 0.8562], ["Ta", 0.4469, 0.6935, 0.8842], ["O", 0.8113, 0.1888, 0.7536], ["O", 0.4318, 0.0057, 0.4997], ["O", 0.4053, 0.4527, 0.2659], ["O", 0.8075, 0.9357, 0.8133], ["Mg", 0.106, 0.4025, 0.5872], ["O", 0.3709, 0.0262, 0.2269], ["O", 0.4814, 0.7286, 0.316], ["O", 0.0818, 0.3913, 0.1506], ["O", 0.9192, 0.0489, 0.5272], ["O", 0.3998, 0.3346, 0.8406], ["O", 0.8557, 0.9533, 0.3339], ["O", 0.6764, 0.799, 0.527], ["O", 0.1733, 0.7508, 0.5162], ["O", 0.5159, 0.3259, 0.3866], ["Mg", 0.633, 0.6438, 0.3539], ["O", 0.7224, 0.3566, 0.163], ["O", 0.3465, 0.5121, 0.0648], ["Mg", 0.0148, 0.929, 0.1167], ["Ta", 0.3951, 0.9985, 0.8302], ["Mg", 0.7384, 0.914, 0.9792], ["O", 0.0708, 0.8918, 0.2841], ["O", 0.8671, 0.5274, 0.0645], ["O", 0.5186, 0.2877, 0.1131], ["O", 0.9296, 0.8309, 0.4873], ["O", 0.6707, 0.1399, 0.1916], ["O", 0.8496, 0.2576, 0.0138], ["Mg", 0.1385, 0.5824, 0.8208], ["Ta", 0.862, 0.5206, 0.3973], ["Mg", 0.3751, 0.3235, 0.66], ["Ta", 0.5705, 0.4208, 0.7892], ["O", 0.6967, 0.5088, 0.7361], ["O", 0.1661, 0.4062, 0.4198], ["O", 0.6484, 0.9506, 0.3706], ["O", 0.0103, 0.6178, 0.4147], ["O", 0.2979, 0.6609, 0.8372], ["O", 0.1875, 0.011, 0.4747], ["O", 0.2864, 0.1284, 0.8089], ["O", 0.6304, 0.3248, 0.9119], ["O", 0.9811, 0.6487, 0.8548], ["Mg", 0.8843, 0.5403, 0.7227], ["Mg", 0.3299, 0.0864, 0.3958], ["Mg", 0.6921, 0.0547, 0.7801], ["Ta", 0.5796, 0.3964, 0.2477], ["O", 0.038, 0.1462, 0.3316], ["O", 0.8004, 0.6639, 0.3385], ["O", 0.3124, 0.9005, 0.7329], ["O", 0.6287, 0.8952, 0.1224], ["O", 0.7081, 0.0445, 0.5946], ["O", 0.9237, 0.3918, 0.3122], ["Mg", 0.5389, 0.1164, 0.5861], ["Mg", 0.9422, 0.7664, 0.3153], ["O", 0.5215, 0.0607, 0.7478], ["O", 0.8602, 0.7094, 0.6792], ["Mg", 0.6388, 0.3916, 0.5138], ["Ta", 0.9218, 0.6686, 0.0207], ["Ta", 0.4434, 0.6194, 0.5892], ["Ta", 0.7725, 0.9254, 0.4848], ["O", 0.7992, 0.7498, 0.9357], ["O", 0.0981, 0.6374, 0.0479], ["O", 0.745, 0.2571, 0.4924], ["O", 0.8358, 0.4998, 0.5509]]}, "run_times": ["r²SCAN and HSE06 on the channel's crystal in our DFT code (8 atoms): 8 s on 16 vCPUs (Intel Xeon).", "melt, quench and vibrations of the glass with PET-MAD, 6 runs (110 atoms): 1,496 to 3,610 s each on 4 vCPUs (AMD EPYC).", "r²SCAN relaxation of the glass in our DFT code, 6 runs (110 atoms): 138 to 618 s each on 16 vCPUs (AMD EPYC, Intel Xeon).", "levels of the glass in our DFT code, once with HSE06 and twice with dielectric-dependent PBE0, 6 runs (110 atoms): 251 to 332 s each on 16 vCPUs (AMD EPYC).", "melt and quench of the insulator on the channel with PET-MAD, 10 runs (279 atoms): 734 to 1,786 s each on 16 vCPUs (AMD EPYC, Intel Xeon).", "r²SCAN relaxation of the stack in our DFT code, 10 runs (375 atoms): 192 to 468 s each on 16 vCPUs (AMD EPYC, Intel Xeon)."]}